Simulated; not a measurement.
{"formula": "FeZn3", "space_group": "Pm-3m", "property": "plasma frequency and Fermi velocity", "method": {"name": "r²SCAN", "program": "The DFT code and BoltzTraP2 26.3.1", "known_error": "In our tests on 28 metals, its plasma frequencies missed the measured ones by 13% in the median and were mostly too high, most of all in the magnets Fe and FeSn, at 1.7 and 2.6 times the measured."}, "notes": ["BoltzTraP2 interpolated the bands from 146 irreducible k-points. The sums over the Fermi surface are at 300 K, without spin–orbit coupling. The plasma frequency is Drude's, unscreened. All electrons are taken to have one mean free path λ, which isn't calculated. Correlations that make electrons heavier are left out.", "These are the figures of the magnetic order that is given, and can change much with that order.", "The remaining notes are on the crystal's structure and ground state.", "r²SCAN puts the magnetic metals Cr, Fe and Co too low in energy beside many of their compounds, so one that has been made can seem unstable, most of all where that element is among its competing phases.", "r²SCAN can give a metal moments that are too large, or that the real one lacks, and can choose the wrong order."], "caution": "The crystal's structure or ground state is in some doubt; see the notes after the results.", "structure": {"cell": {"a": 3.734}, "sites": [["Fe", "1a", 0, 0, 0], ["Zn", "3c", 0, 0.5, 0.5]], "relaxed_in": "r²SCAN", "starting_structure": "a calculated one from the Open Quantum Materials Database"}, "values": {"plasma_frequency_eV": 6.97, "rms_fermi_velocity_1e5_m_per_s": 8.33, "resistivity_times_mean_free_path_1e-16_ohm_m2": 10.7, "spin_polarisation_of_current_percent": 78}, "ground_state": {"method": "r²SCAN", "program": "dft", "energy_above_hull_meV_per_atom": 2, "magnetic_order": "ferromagnetic"}, "notes_on_the_results": {"notes": ["The mean plasma frequency is 6.58 eV for the majority spin and 2.30 eV for the minority spin, which add in squares. In these sums the two spins have 0.13 and 0.22 states per eV and atom, with root-mean-square velocities of 13.0 and 3.45 × 10⁵ m/s. With one relaxation time, the current's spin polarisation is 78%, in favour of the majority spin.", "The remaining notes are on the crystal's structure and ground state.", "Learned potentials relaxed some other structures of this formula and put them higher, and DFT didn't calculate them, so one may still be lower."]}, "run_times": {"this_property": ["r²SCAN single point with band energies, 3 runs (4 atoms, 4,394 k-points, spin-polarised): from 12 s (bands at 60 k-points) to 24 s (bands at 320 k-points) on 4 vCPUs (AMD EPYC), summing to 51 s.", "BoltzTraP2, band interpolation and Boltzmann transport, 2 runs (4 atoms, 8 bands): 12 s (60 irreducible k-points) and 13 s (146 irreducible k-points) on 4 vCPUs (Intel Xeon).", "Together these used 5.1 vCPU-minutes."]}}